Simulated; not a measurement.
{"formula": "YScRuIr", "space_group": "F-43m", "property": "optical response and colour of a metal", "method": {"name": "r²SCAN", "program": "dft", "known_error": "In our tests on 21 metals, its reflectance near 633 nm missed the measured one by 4 percentage points in the median, but by 19 to 28 in copper, TiN and AuAl₂, and in an earlier test by 38 in VN."}, "notes": ["The spectrum is that of independent particles, without local fields or spin–orbit coupling. The free electrons' damping isn't calculated, but taken as 0.1 eV. The transitions between bands are smeared by 0.1 eV, and their lifetimes, which would smooth peaks and dips, are left out.", "A reflectance is a flat surface's at normal incidence, and the colour is that of its mirror reflection in daylight. They and ε are means over polarisations. The film is free-standing and has that mean ε, and the sunlight is AM1.5G. The sphere is far smaller than the wavelength, and a value for a range is a mean over photon energy. The dip is the lowest clear local minimum from 390 to 750 nm, and its place is only rough.", "The lowest plasmon is taken as the first energy at which ε₁ rises through zero with an ε₂ under 2, or under 5 if that zero is sharp. The strongest peak of energy loss can lie far higher. Over 8 eV ε₁ often grazes zero, so the plasmon can be many eV wide, and another zero could have counted. Its energy hasn't been tested against measurement."], "structure": {"cell": {"a": 6.605}, "sites": [["Y", "4a", 0, 0, 0], ["Sc", "4b", 0.5, 0.5, 0.5], ["Ru", "4c", 0.25, 0.25, 0.25], ["Ir", "4d", 0.75, 0.75, 0.75]], "relaxed_in": "r²SCAN", "starting_structure": "a calculated one from the Alexandria database"}, "values": {"unscreened_plasma_energy_of_free_electrons_eV": 6.25, "lowest_plasmon_eV": 12.61, "interband_onset_eV": null, "reflectance_percent": {"450 nm": 36, "550 nm": 40, "633 nm": 54, "650 nm": 56}, "permittivity_at_633_nm": {"ε1": -4.4, "ε2": 11}, "dip_in_reflectance": {"wavelength_nm": 410, "reflectance_percent": 34}, "interband_ε2": {"0.5 eV": 46, "0.75 eV": 22, "1 eV": 22, "1.25 eV": 22, "1.5 eV": 19, "2 eV": 10, "3 eV": 8.6, "5 eV": 11}, "plasmonic_quality_−ε1/ε2_at_633_nm": 0.4, "colour_CIELAB": {"L*": 72, "a*": 7, "b*": 8, "C*": 10}, "sunlight_absorbed_by_an_opaque_piece_percent": 41, "daylight_through_a_10_nm_film_percent": 41, "absorption_of_a_small_sphere_in_water_um2_per_um3": {"400 to 700 nm": 20, "700 to 1350 nm": 6.0}, "mean_interband_ε2_from_800_to_2500_nm": 26}, "ground_state": {"method": "r²SCAN", "program": "dft", "energy_above_hull_meV_per_atom": 58, "magnetic_order": "none"}, "notes_on_the_results": {"notes": ["The mean ε₁ first rises through zero at 2.22 eV, but with an ε₂ of 9.3 that is too damped to count as a plasmon. The lowest zero that is sharp, or has little loss, is the plasmon at 12.61 eV.", "Up to 8 eV, the mean ε₂ of the transitions between bands has local peaks of 52 at 0.6 eV and 20 at 4.2 eV. It is already over 1 at 0.3 eV, the lowest energy that is looked at, so no onset is given. A clear window, in which it stays under 1 just above the plasmon, is looked for only where the plasmon lies under 5 eV.", "Between 0.5 and 5 eV, a small sphere of it in water absorbs with its most prominent peak at 2.16 eV, where its cross-section for each volume is 23 μm² per μm³ and ε is −1.2 + 9.3i. By 5 eV that cross-section has risen further, to 47. The sphere's plasmon needs ε₁ near −3.5 and a small ε₂."]}, "run_times": {"this_property": ["r²SCAN single point with independent-particle optics (4 atoms, 9×9×9 k-mesh, 70 bands, k·p interpolation between the k-points): 24 s on 4 vCPUs (AMD EPYC)."]}}